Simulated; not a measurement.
{"formula": "GdCdSbO", "space_group": "P4/nmm", "property": "refractive index and optical absorption", "method": {"name": "r²SCAN by independent particles, moved to HSE06's gap, without excitons, local fields, phonons or spin–orbit coupling", "program": "dft", "known_error": "We have no test on magnets, and in our tests on 54 other crystals with direct gaps over 1.2 eV, it missed the refractive index measured below the gap by 3% on average."}, "notes": ["In a magnet one shift for all transitions is crude, and those within an ion's own shell, which colour many such crystals, are missing. If p, d or f levels of Sb form a band edge, spin–orbit coupling mixes them, which can brighten a weak or forbidden transition, though not one that parity forbids. r²SCAN misplaces the f levels of Gd, so the transitions from or to them are unreliable.", "Coordinates of k are in the reciprocal axes of the conventional cell.", "The remaining notes are on the crystal's structure and ground state.", "With spin–orbit coupling a gap in r²SCAN is usually too narrow, so it needn't be nearer the real one than the gap without.", "r²SCAN can choose the wrong magnetic order, or give one to a crystal that really has none."], "caution": "Some of these results are doubtful; see the notes after them.", "values": {"refractive_index_at_long_wavelengths": 3.32, "electronic_permittivity": 11.0, "refractive_index_at_589_nm": 3.84, "refractive_index_at_589_nm_by_polarisation": {"across c": 3.83, "along c": 3.87}, "birefringence_at_long_wavelengths": 0.065, "birefringence_at_589_nm": 0.043, "abbe_number": null, "onset_of_direct_absorption_at_1_per_μm_eV": 1.69, "onset_above_band_gap_eV": 0.72, "onset_of_direct_absorption_at_10_per_μm_eV": 2.06, "direct_absorption_at_589_nm_per_μm": 9.6, "efficiency_of_an_ideal_solar_cell_0.5_μm_thick_by_direct_absorption_percent": 14.1}, "structure": {"origin_choice": 2, "cell": {"a": 4.219, "c": 9.698}, "sites": [["Gd", "2c", 0.25, 0.25, 0.3959], ["Cd", "2a", 0.75, 0.25, 0], ["Sb", "2c", 0.25, 0.25, 0.7948], ["O", "2b", 0.75, 0.25, 0.5]], "relaxed_in": "r²SCAN", "starting_structure": "a guess, made by putting other elements into a structure that a learned potential had relaxed, and scaling its cell"}, "ground_state": {"method": "r²SCAN", "program": "dft", "energy_above_hull_meV_per_atom": 53, "magnetic_order": "antiferromagnetic"}, "notes_on_the_results": {"notes": ["Every transition is moved up by 0.43 eV, which makes the least direct gap 1.59 eV, as in HSE06. The band gap in HSE06 is 0.97 eV, and without phonons nothing is absorbed between the two.", "The transition across r²SCAN's least direct gap, at a point near k = (0.37, 0, 0.5), is forbidden or nearly so: its Kane energy 2|p|²/m is under 0.01 eV. The first transition at that point whose mean Kane energy is 1 eV or more lies 1.71 eV higher.", "The polarisations' onsets lie close together: their spread, from where one reaches 1 per μm to where all do, is 0.08 eV.", "Up to 9 eV, the mean ε₂, smoothed by 0.1 eV, has a peak of 29 at 4.0 eV.", "Light of 589 nm lies above the direct gap, so the index there is the real part of a complex one, which we haven't tested and which can change fast with the wavelength. The mean index rises by 0.1777 from 656 to 486 nm, for an Abbe number of 16.0, which doesn't count, since the crystal absorbs at or near those wavelengths.", "Sunlight (AM1.5G) offers 50.1 mA/cm² above the band gap of 0.97 eV, of which a film 500 nm thick on a mirror, with no reflection at its front, absorbs 23.4 by direct transitions. With only the radiative loss of a perfect absorber with that gap, a film's efficiency would be 14.1%. With so indirect a gap a real film also absorbs with a phonon's help, as silicon does, and could be far more efficient.", "Spin–orbit coupling, which is left out, narrows the band gap by an estimated 0.23 eV, and may move the onsets by as much. The absorption at 589 nm could then be much stronger.", "The onsets share the error of HSE06's gap. In our tests on 27 semiconductors to which it gave under 1 eV, HSE06 missed the measured gap by 0.2 eV on average.", "The remaining notes are on the crystal's structure and ground state.", "Without spin–orbit coupling, a narrow gap in r²SCAN of a compound of Sb, Te, Hg or Tl can be too wide as well as too narrow."]}, "run_times": {"this_property": ["HSE06 single point with band energies, 2 runs (8 atoms, 75 k-points, bands at 9 k-points, spin-polarised): 66 s to 1.7 min each on 16 vCPUs (Intel Xeon).", "PBEsol+U single point, 2 runs (8 atoms, 16 k-points, spin-polarised): 7 to 11 s each on 4 vCPUs (Intel Xeon).", "PBEsol+U search for the lowest filling of the orbitals (8 atoms, 16 k-points, spin-polarised, light settings): 7 s on 4 vCPUs (Intel Xeon).", "r²SCAN single point with independent-particle optics (8 atoms, 256 k-points, 128-point k-mesh for the optics, 117 bands, k·p interpolation between the k-points, spin-polarised): 3.8 min on 4 vCPUs (Intel Xeon).", "r²SCAN single point with independent-particle optics (8 atoms, 256 k-points, 1 k-point for the optics, 37 empty bands, spin-polarised): 2.3 min on 4 vCPUs (Intel Xeon).", "Together these used 71 vCPU-minutes."]}}